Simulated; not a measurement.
{"formula": "BaCaSi", "space_group": "Pnma", "property": "phonon spectrum", "method": {"name": "harmonic phonons by finite displacements in r²SCAN", "program": "The DFT code for the forces and phonopy 4.13 for the interpolation, with our own scripts for the force constants and sums", "known_error": "In our tests of r²SCAN on insulators without moments, the highest optical frequency at Γ, without any longitudinal shift, was typically 1.3% from the measured one (91 crystals) and the entropy at 298 K 1.2% (62), with nine in ten within about 6 and 4%, but one soft polar mode was 30% too low."}, "notes": ["The force constants are from frozen waves at 10 distinct wavevectors, on a superlattice that is at least 17 Å across.", "The LO–TO splitting is from Born charges and ε∞ found by perturbation theory with r²SCAN.", "The optical frequencies at Γ are without the shift of the longitudinal modes.", "The sums over the modes are given whether or not the crystal survives to each temperature, and leave out anharmonicity and thermal expansion.", "An instability between the calculated wavevectors could be missed, as could a weak one to a uniform strain.", "The Debye temperature is that of a Debye spectrum with the same mean frequency, and can lie far from the usual one, which rests on the sound waves.", "The dispersion's lines are in the reciprocal axes of the conventional cell, and run from Γ up to the wave that doubles the primitive cell. A point with * is interpolated, which is least sure for the lowest branches, and can make a real mode imaginary. At ζ = 0 the longitudinal modes have their shift for that direction.", "Wavevectors q are in the reciprocal axes of the conventional cell."], "caution": "The crystal's structure or ground state is in some doubt; see the notes after the results.", "structure": {"cell": {"a": 8.571, "b": 5.077, "c": 9.121}, "sites": [["Ba", "4c", 0.0272, 0.25, 0.1768], ["Ca", "4c", 0.1418, 0.25, 0.5755], ["Si", "4c", 0.2825, 0.25, 0.893]], "relaxed_in": "r²SCAN", "starting_structure": "a calculated one from the Materials Project"}, "values": {"has_imaginary_modes": false, "highest_frequency_cm-1": 254, "optical_frequencies_at_gamma_cm-1": [51, 55, 56, 64, 66, 68, 70, 73, 85, 99, 105, 115, 120, 122, 137, 143, 149, 157, 162, 166, 176, 184, 195, 196, 196, 196, 198, 200, 209, 210, 211, 229, 229], "highest_longitudinal_frequency_at_gamma_cm-1": 254, "frequencies_at_zone_boundary_cm-1": {"q = (1/2, 0, 0)": [37, 37, 43, 43, 58, 58, 65, 65, 65, 65, 78, 78, 105, 105, 116, 116, 120, 120, 144, 144, 155, 155, 181, 181, 183, 183, 195, 195, 200, 200, 207, 207, 222, 222, 244, 244], "q = (0, 0, 1/2)": [40, 40, 43, 43, 54, 54, 64, 64, 68, 68, 73, 73, 108, 108, 119, 119, 139, 139, 144, 144, 149, 149, 168, 168, 194, 194, 199, 199, 200, 200, 202, 202, 218, 218, 248, 248], "q = (0, 1/2, 1/2)": [48, 48, 50, 50, 56, 56, 63, 63, 74, 74, 83, 83, 119, 119, 131, 131, 150, 150, 152, 152, 164, 164, 174, 174, 186, 186, 192, 192, 204, 204, 206, 206, 213, 213, 224, 224], "q = (1/2, 0, 1/2)": [48, 48, 51, 51, 52, 52, 58, 58, 72, 72, 76, 76, 109, 109, 112, 112, 143, 143, 143, 143, 145, 145, 165, 165, 185, 185, 196, 196, 199, 199, 199, 199, 237, 237, 241, 241], "q = (1/2, 1/2, 1/2)": [50, 50, 50, 50, 63, 63, 63, 63, 74, 74, 74, 74, 127, 127, 127, 127, 141, 141, 141, 141, 170, 170, 170, 170, 190, 190, 190, 190, 207, 207, 207, 207, 219, 219, 219, 219], "q = (0, 1/2, 0)": [51, 51, 52, 52, 63, 63, 64, 64, 69, 69, 71, 71, 128, 128, 132, 132, 151, 151, 151, 151, 158, 158, 184, 184, 186, 186, 191, 191, 196, 196, 206, 206, 213, 213, 227, 227], "q = (1/2, 1/2, 0)": [54, 54, 54, 54, 61, 61, 61, 61, 71, 71, 71, 71, 128, 128, 128, 128, 148, 148, 148, 148, 171, 171, 171, 171, 187, 187, 187, 187, 203, 203, 203, 203, 223, 223, 223, 223]}, "dispersion_cm-1": {"(ζ, 0, 0)": {"ζ = 0": [0, 0, 0, 52, 55, 56, 64, 66, 68, 70, 73, 85, 99, 115, 117, 120, 122, 137, 143, 149, 157, 162, 167, 176, 184, 195, 196, 196, 198, 200, 209, 210, 211, 227, 229, 250], "ζ = 1/4*": [21, 25, 38, 50, 53, 57, 64, 65, 67, 67, 68, 88, 100, 111, 115, 119, 123, 130, 140, 148, 156, 158, 175, 180, 184, 188, 195, 196, 198, 200, 204, 209, 219, 226, 235, 249], "ζ = 1/2": [37, 37, 43, 43, 58, 58, 65, 65, 65, 65, 78, 78, 105, 105, 116, 116, 120, 120, 144, 144, 155, 155, 181, 181, 183, 183, 195, 195, 200, 200, 207, 207, 222, 222, 244, 244]}, "(0, ζ, 0)": {"ζ = 0": [0, 0, 0, 51, 55, 56, 64, 66, 68, 70, 73, 85, 105, 115, 118, 120, 122, 137, 143, 149, 157, 162, 166, 176, 184, 195, 196, 196, 197, 200, 209, 210, 211, 229, 229, 250], "ζ = 1/4*": [39, 42, 53, 53, 56, 59, 60, 61, 66, 66, 77, 77, 113, 115, 121, 135, 135, 138, 156, 157, 163, 164, 169, 174, 184, 190, 196, 197, 199, 200, 200, 207, 214, 221, 224, 245], "ζ = 1/2": [51, 51, 52, 52, 63, 63, 64, 64, 69, 69, 71, 71, 128, 128, 132, 132, 151, 151, 151, 151, 158, 158, 184, 184, 186, 186, 191, 191, 196, 196, 206, 206, 213, 213, 227, 227]}, "(0, 0, ζ)": {"ζ = 0": [0, 0, 0, 51, 55, 56, 64, 66, 68, 70, 75, 85, 99, 105, 115, 122, 130, 137, 143, 149, 157, 162, 166, 176, 184, 196, 196, 197, 198, 200, 206, 209, 210, 229, 229, 254], "ζ = 1/4*": [21, 24, 32, 53, 53, 54, 63, 66, 68, 68, 76, 78, 101, 110, 113, 127, 130, 137, 140, 148, 154, 158, 168, 176, 189, 193, 196, 198, 199, 200, 204, 204, 213, 224, 240, 252], "ζ = 1/2": [40, 40, 43, 43, 54, 54, 64, 64, 68, 68, 73, 73, 108, 108, 119, 119, 139, 139, 144, 144, 149, 149, 168, 168, 194, 194, 199, 199, 200, 200, 202, 202, 218, 218, 248, 248]}}, "density_of_states": {"bin_width_cm-1": 20, "percent_of_modes": [0, 2, 14, 16, 1, 5, 9, 10, 8, 15, 11, 6, 2]}, "mean_frequency_cm-1": 137, "mean_frequency_by_element_cm-1": {"Ba": 69, "Ca": 156, "Si": 185}, "debye_temperature_of_the_mean_frequency_K": 262, "widest_gap_cm-1": 11, "branch_groups": [{"branches": 12, "range_cm-1": [0, 88], "kinetic_energy_percent": {"Ba": 90}}, {"branches": 24, "range_cm-1": [99, 254], "kinetic_energy_percent": {"Si": 49, "Ca": 46}}], "zero_point_energy_meV_per_atom": 25.4, "vibrational_free_energy_meV_per_atom": {"50 K": 24, "100 K": 19, "200 K": -5, "298 K": -41, "600 K": -193, "1000 K": -455}, "vibrational_entropy_J_per_K_mol_atoms": {"50 K": 6.0, "100 K": 15.6, "200 K": 29.9, "298 K": 39.3, "600 K": 56.3, "1000 K": 69.0}, "isochoric_heat_capacity_J_per_K_mol_atoms": {"50 K": 9.8, "100 K": 17.9, "200 K": 22.7, "298 K": 23.9, "600 K": 24.7, "1000 K": 24.8}, "isochoric_specific_heat_at_298_K_J_per_g_K": 0.349, "mean_on_site_force_constant_N_per_m": {"Ba": 45, "Ca": 62, "Si": 60}, "rms_displacement_along_one_axis_at_298_K_Å": {"Ba": 0.127, "Ca": 0.114, "Si": 0.11}, "rms_displacement_along_one_axis_at_0_K_Å": {"Ba": 0.045, "Ca": 0.055, "Si": 0.06}, "rms_displacement_by_axis_at_298_K_Å": {"Ba": {"a": 0.124, "b": 0.129, "c": 0.128}, "Ca": {"a": 0.114, "b": 0.111, "c": 0.117}, "Si": {"a": 0.111, "b": 0.108, "c": 0.112}}}, "ground_state": {"method": "r²SCAN", "program": "dft", "energy_above_hull_meV_per_atom": 0, "magnetic_order": "none"}, "notes_on_the_results": {"notes": ["The zone's boundary is listed only where a wave doubles the cell. The softest mode there has 77% of its kinetic energy on Ba and 14% on Ca, and moves the atoms mostly along c. Ba moves furthest.", "The remaining notes are on the crystal's structure and ground state.", "In r²SCAN, a gap as narrow as this crystal's is often half the real one, or less."]}, "run_times": {"this_property": ["r²SCAN single point (12 atoms, 192 k-points): 37 s on 4 vCPUs (AMD EPYC).", "r²SCAN single point, 50 runs: from 23 s (12 atoms, 192 k-points) to 67 s (24 atoms, 96 k-points) on 16 vCPUs, summing to 39 min.", "r²SCAN single point, 18 runs (48 atoms, 48 k-points): 54 s to 1.9 min each on 16 vCPUs (AMD EPYC), summing to 26 min.", "r²SCAN DFPT permittivity and Born charges with their ground state (12 atoms, 90 k-points, further k-points of its own for the field's response): 43 s on 16 vCPUs (AMD EPYC).", "phonopy, phonon spectrum and thermal properties from given force constants (12 atoms): 2 s on 4 vCPUs (AMD EPYC).", "phonopy, phonon density of states from given force constants (12 atoms): 2 s on 4 vCPUs (AMD EPYC).", "phonopy, phonon dispersion from given force constants (12 atoms): 2 s on 4 vCPUs (AMD EPYC).", "Together these used 18 vCPU-hours."]}}